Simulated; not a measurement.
{"formula": "C21H16O", "space_group": "P-1", "property": "Bader charges", "method": {"name": "r²SCAN+rVV10, with Bader's analysis of the density", "program": "our DFT code", "known_error": "In our tests on over 100 crystals, our DFT code's and VASP's mean charges of an element differed by 0.01 e in the median, and by about 0.3 e at most, in perchlorates, where our DFT code's match a calculation with all the electrons."}, "notes": ["Sites are numbered by element in the order of the structure's list, and are given only where an element's atoms differ by 0.05 e or more.", "A Bader charge is not an oxidation state: in a salt it's usually smaller, and in an alloy it also counts how the atoms share the space.", "Our own script averages the atoms' charges, and gives any maximum of the density on a bond between two like atoms of a non-metal or metalloid to those atoms.", "The remaining notes are on the crystal's structure and ground state.", "In a crystal of molecules, the gap in r²SCAN+rVV10 was typically 35 to 45% narrower than by G₀W₀ in our tests."], "structure": {"cell": {"a": 5.925, "b": 7.236, "c": 16.762, "alpha": 96.19, "beta": 94.18, "gamma": 96.94}, "sites": [["C", "2i", -0.0083, 0.2424, 0.0405], ["C", "2i", 0.0225, 0.3252, 0.8079], ["C", "2i", 0.0322, 0.8239, 0.3533], ["C", "2i", 0.0558, 0.2074, 0.1819], ["C", "2i", 0.0821, 0.8322, 0.8902], ["C", "2i", 0.1675, 0.2901, 0.677], ["C", "2i", 0.1773, 0.788, 0.223], ["C", "2i", 0.196, 0.3682, 0.7579], ["C", "2i", 0.2066, 0.8619, 0.3037], ["C", "2i", 0.1984, 0.3573, 0.0415], ["C", "2i", 0.2628, 0.3236, 0.1847], ["C", "2i", 0.2757, 0.371, 0.378], ["C", "2i", 0.2844, 0.3145, 0.4548], ["C", "2i", 0.3067, 0.955, 0.8938], ["C", "2i", 0.3284, 0.3954, 0.1146], ["C", "2i", 0.3516, 0.7904, 0.5647], ["C", "2i", 0.3584, 0.7322, 0.6409], ["C", "2i", 0.4026, 0.4903, 0.7891], ["C", "2i", 0.4413, 0.3972, 0.2466], ["C", "2i", 0.4543, 0.3482, 0.3292], ["C", "2i", 0.4698, 0.2324, 0.4835], ["H", "2i", 0.0024, 0.1483, 0.2353], ["H", "2i", 0.0427, 0.386, 0.8703], ["H", "2i", 0.0523, 0.885, 0.4158], ["H", "2i", 0.1173, 0.7907, 0.0154], ["H", "2i", 0.1322, 0.4369, 0.356], ["H", "2i", 0.1474, 0.338, 0.4927], ["H", "2i", 0.2073, 0.8562, 0.5434], ["H", "2i", 0.2541, 0.4159, 0.9883], ["H", "2i", 0.221, 0.7526, 0.6788], ["H", "2i", 0.3035, 0.3195, 0.6386], ["H", "2i", 0.3114, 0.8181, 0.1838], ["H", "2i", 0.2926, 0.0989, 0.9186], ["H", "2i", 0.3653, -0.0405, 0.8337], ["H", "2i", 0.3623, 0.9509, 0.3276], ["H", "2i", 0.4382, 0.9044, 0.9317], ["H", "2i", 0.4776, 0.1872, 0.5431], ["O", "2i", 0.4674, 0.4916, 0.87]], "relaxed_in": "r²SCAN+rVV10", "starting_structure": "a measured one from the Crystallography Open Database"}, "values": {"mean_charges_e": {"C": 0.02, "H": 0.05, "O": -1.16}, "charges_of_unlike_sites_e": {"C1": -0.04, "C2": -0.02, "C3": -0.04, "C4": -0.02, "C5": 0.0, "C6": -0.04, "C7": -0.02, "C8": 0.01, "C9": -0.04, "C10": -0.01, "C11": -0.01, "C12": -0.04, "C13": -0.04, "C14": -0.02, "C15": 0.43, "C16": -0.05, "C17": -0.04, "C18": 0.42, "C19": 0.03, "C20": 0.0, "C21": -0.04, "H1": 0.05, "H2": 0.06, "H3": 0.03, "H4": 0.04, "H5": 0.06, "H6": 0.04, "H7": 0.03, "H8": 0.08, "H9": 0.05, "H10": 0.05, "H11": 0.05, "H12": 0.03, "H13": 0.01, "H14": 0.06, "H15": 0.03, "H16": 0.05}, "mean_basin_volumes_Å3": {"C": 10.7, "H": 6.8, "O": 14.3}}, "ground_state": {"method": "r²SCAN+rVV10", "program": "our DFT code", "energy_above_hull_meV_per_atom": 170, "magnetic_order": "none"}, "notes_on_the_results": {"notes": ["The remaining notes are on the crystal's structure and ground state.", "Its volume ends 8% smaller than in the measured structure from which it began. The calculation leaves out thermal and zero-point expansion."]}, "run_times": {"this_property": ["Our DFT code, r²SCAN+rVV10 single point with Bader charges (76 atoms, 60 k-points): 40 s on 16 vCPUs (AMD EPYC)."]}}